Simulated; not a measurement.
{"formula": "RhSnRuO6", "space_group": "P4_2nm", "property": "electric field gradients and quadrupole couplings", "method": {"name": "r²SCAN", "program": "dft", "known_error": "In our tests on 74 crystals, none a known magnet or with a U, 83 quadrupole couplings lay typically 10% from the measured ones, but small ones can be far off, and in four salts with nearly degenerate d orbitals Fe's Mössbauer splittings were mostly 1.6 to 3 times too large."}, "notes": ["The gradients are for atoms at rest. Vzz is the tensor's principal value of largest size. A coupling is the size of eQVzz/h, for the isotope's tabulated quadrupole moment Q (Stone, IAEA, INDC(NDS)-0833, 2021). A site's number counts its element's sites in the structure's order.", "Spin–orbit coupling is left out, which can move the gradients at and beside Sn. In our tests it moved some heavy elements' by next to nothing, and Bi's in Bi₂Se₃ by over half.", "The gradients are those of the magnetic state, whose order, uneven filling of the orbitals or slight distortion can give a site a gradient or an asymmetry that the structure's symmetry forbids. Where it makes a site's atoms differ, the largest is given. An NQR line leaves out the hyperfine field of that order, which would split it.", "The remaining notes are on the crystal's structure and ground state.", "Without a U, r²SCAN can turn an insulating oxide or halide with moments into a metal.", "The magnetic orders were compared without spin–orbit coupling, which is strong on Ru, and can change which is lowest.", "r²SCAN can give a metal moments that are too large, or that the real one lacks, and can choose the wrong order."], "caution": "Some of these results are doubtful; see the notes after them.", "values": {"sites": {"Rh": {"Vzz_1e21_V_per_m2": -6.41, "asymmetry": 0.61}, "Sn": {"Vzz_1e21_V_per_m2": 8.13, "asymmetry": 0.12}, "Ru": {"Vzz_1e21_V_per_m2": 16.5, "asymmetry": 0.13, "isotope": "101Ru", "quadrupole_coupling_size_MHz": 183, "highest_NQR_line_MHz": 54.7}, "O1": {"Vzz_1e21_V_per_m2": -8.36, "asymmetry": 0.26, "Vzz_axis": "at right angles to c", "isotope": "17O", "quadrupole_coupling_size_MHz": 5.17, "highest_NQR_line_MHz": 1.53}, "O2": {"Vzz_1e21_V_per_m2": -7.54, "asymmetry": 0.6, "Vzz_axis": "at right angles to c", "isotope": "17O", "quadrupole_coupling_size_MHz": 4.67, "highest_NQR_line_MHz": 1.32}, "O3": {"Vzz_1e21_V_per_m2": -9.0, "asymmetry": 0.41, "Vzz_axis": "at right angles to c", "isotope": "17O", "quadrupole_coupling_size_MHz": 5.57, "highest_NQR_line_MHz": 1.62}}}, "structure": {"cell": {"a": 4.584, "c": 9.454}, "sites": [["Rh", "2a", 0, 0, 0], ["Sn", "2a", 0, 0, 0.3317], ["Ru", "2a", 0, 0, 0.6638], ["O", "4c", 0.1858, 0.1858, 0.8308], ["O", "4c", 0.1954, 0.1954, 0.5028], ["O", "4c", 0.1999, 0.1999, 0.1625]], "relaxed_in": "r²SCAN", "starting_structure": "a calculated one from the Alexandria database"}, "ground_state": {"method": "r²SCAN", "program": "dft", "energy_above_hull_meV_per_atom": 73, "magnetic_order": "ferrimagnetic"}, "notes_on_the_results": {"notes": ["By Löwdin's projections, O1's p orbital along the axis of Vzz holds 1.78 electrons, and the two across it 1.58 each on average; O2's p orbital along the axis of Vzz holds 1.75 electrons, and the two across it 1.59 each on average; O3's p orbital along the axis of Vzz holds 1.78 electrons, and the two across it 1.58 each on average. These counts move charge from anions to cations, so they compare only between sites with like neighbours, and to about 0.03 electron. In our tests such counts followed large changes of a gradient, but not always those of about 10%.", "At Rh, Sn and Ru, a coarser mesh of k-points may change the gradient by up to a quarter, or by 0.04 × 10²¹ V/m² where it is small."]}, "run_times": {"this_property": ["r²SCAN single point with electric field gradients, 2 runs (18 atoms, spin-polarised): 50 s (432 k-points) and 2.2 min (968 k-points) on 16 vCPUs (AMD EPYC).", "r²SCAN single point (18 atoms, 512 k-points, spin-polarised): 62 s on 16 vCPUs (AMD EPYC).", "Together these used 65 vCPU-minutes."]}}